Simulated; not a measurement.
{"formula": "Al6C3N2", "space_group": "R-3m", "property": "Seebeck coefficient against doping and temperature", "of": {"carriers": "electrons"}, "method": {"name": "Boltzmann equation at a constant relaxation time, on r²SCAN's bands with spin–orbit coupling", "program": "The DFT code and BoltzTraP2 26.3.1", "known_error": "In our tests on six undoped semimetals at 300 K, it had the wrong sign in four, and missed the measured coefficients by 9 to 177 μV/K. In later tests with the DFT code on ScAs and WSi₂, whose bands overlap by over 1 eV, it had the right signs, and missed their small coefficients by up to 7 μV/K. In our tests on 18 doped crystals with gaps under 1 eV in r²SCAN, it missed 76 measured coefficients by 24 μV/K in the median, and nine in ten by under 100. Our checks add no k-points between the lines that a note describes, so a value can occasionally be off by several times what they show, above all where many bands cross near an edge, as in a supercell."}, "notes": ["The undoped values hang on the gap, and the coefficient above all on the assumption that electrons and holes have the same relaxation time.", "Each mass is that of one parabolic band with as many electrons and the same conductivity or Seebeck coefficient. Those are of the electrons alone, and count the undoped crystal's own among them.", "While one sign of carrier conducts, the coefficient depends on how the relaxation time changes with energy, and not on its length. The second set of values has scattering in proportion to the density of states, which in doped crystals missed measurements by more, nearly always falling short, and sometimes had the wrong sign.", "Doping only moves the Fermi level in the static crystal's bands, which is crude at 10²¹ per cm³. Phonon drag and polarons are left out, and whether the crystal can be so doped or so heated isn't calculated."], "caution": "Some of these results are doubtful; see the notes after them.", "values": {"net_doping_per_cm3": [1e+18, 1e+19, 1e+20, 1e+21], "seebeck_coefficient_microvolt_per_K": {"300 K": [-92, -95, -103, -21], "600 K": [-81, -83, -94, -43], "900 K": [-75, -76, -85, -61]}, "seebeck_coefficient_with_scattering_by_density_of_states_microvolt_per_K": {"300 K": [-134, -133, -116, -18], "600 K": [-122, -122, -118, -36], "900 K": [-115, -115, -114, -52]}, "seebeck_coefficient_by_axis_microvolt_per_K": {"a": {"300 K": [-92, -94, -103, -21], "600 K": [-81, -82, -94, -43], "900 K": [-75, -76, -85, -61]}, "c": {"300 K": [-145, -142, -112, -23], "600 K": [-143, -142, -131, -46], "900 K": [-139, -138, -133, -69]}}, "conductivity_over_relaxation_time_1e18_per_ohm_m_s": {"300 K": [6.1, 6.3, 8.9, 55], "600 K": [13, 13, 15, 54], "900 K": [19, 19, 21, 54]}, "conductivity_over_relaxation_time_by_axis_1e18_per_ohm_m_s": {"a": {"300 K": [9.2, 9.5, 13, 82], "600 K": [19, 19, 22, 81], "900 K": [28, 29, 31, 81]}, "c": {"300 K": [0.023, 0.024, 0.037, 0.21], "600 K": [0.043, 0.044, 0.054, 0.21], "900 K": [0.063, 0.063, 0.072, 0.22]}}, "undoped_seebeck_coefficient_microvolt_per_K": {"300 K": -91, "600 K": -81, "900 K": -75}, "undoped_seebeck_coefficient_with_scattering_by_density_of_states_microvolt_per_K": {"300 K": -134, "600 K": -122, "900 K": -115}, "undoped_seebeck_coefficient_by_axis_microvolt_per_K": {"a": {"300 K": -91, "600 K": -81, "900 K": -75}, "c": {"300 K": -146, "600 K": -144, "900 K": -139}}, "undoped_conductivity_over_relaxation_time_1e18_per_ohm_m_s": {"300 K": 6.1, "600 K": 13, "900 K": 19}, "undoped_conductivity_over_relaxation_time_by_axis_1e18_per_ohm_m_s": {"a": {"300 K": 9.2, "600 K": 19, "900 K": 28}, "c": {"300 K": 0.023, "600 K": 0.043, "900 K": 0.063}}, "undoped_carriers_of_each_sign_per_cm3": {"300 K": 7.9e+19, "600 K": 1.7e+20, "900 K": 2.5e+20}, "fermi_level_above_the_conduction_band_bottom_eV": {"300 K": [0.02, 0.02, 0.04, 0.31], "600 K": [0.03, 0.04, 0.06, 0.31], "900 K": [0.05, 0.05, 0.07, 0.31]}, "conductivity_mass_in_electron_masses": {"300 K": [0.44, 0.44, 0.45, 0.51], "600 K": [0.46, 0.46, 0.46, 0.52], "900 K": [0.48, 0.48, 0.48, 0.53]}, "seebeck_mass_in_electron_masses": {"300 K": [1.4, 1.4, 1.3, 0.71], "600 K": [1.1, 1.1, 1.1, 0.72], "900 K": [0.94, 0.94, 0.92, 0.72]}, "highest_power_factor_over_relaxation_time_1e10_W_per_m_K2_s": {"300 K": 10, "600 K": 18, "900 K": 25}, "doping_at_that_power_factor_per_cm3": {"300 K": 2e+20, "600 K": 3e+20, "900 K": 5e+20}, "seebeck_coefficient_at_that_power_factor_microvolt_per_K": {"300 K": -95, "600 K": -89, "900 K": -85}, "with_a_coefficient_of_at_least_100_microvolt_per_K": {"highest_power_factor_over_relaxation_time_1e10_W_per_m_K2_s": {"300 K": 10}, "doping_at_that_power_factor_per_cm3": {"300 K": 1e+20}, "seebeck_coefficient_at_that_power_factor_microvolt_per_K": {"300 K": -100}}, "gap_of_these_bands_eV": 0.0}, "structure": {"cell": {"a": 3.257, "c": 40.257}, "sites": [["Al", "6c", 0, 0, 0.0873], ["Al", "6c", 0, 0, 0.1893], ["Al", "6c", 0, 0, 0.3087], ["C", "3a", 0, 0, 0], ["C", "6c", 0, 0, 0.1349], ["N", "6c", 0, 0, 0.2636]], "relaxed_in": "r²SCAN", "starting_structure": "a measured one from the Crystallography Open Database"}, "ground_state": {"method": "r²SCAN", "program": "dft", "energy_above_hull_meV_per_atom": 101, "magnetic_order": "none"}, "notes_on_the_results": {"notes": ["The undoped crystal's own electrons and holes change the coefficient by 10 μV/K or more up to 10²⁰ per cm³ at 300 K, up to 10²⁰ at 600 K and up to 10²⁰ at 900 K, and the second set's often at heavier doping and lower temperature too. Those values hang on the gap, and on giving electrons and holes the same relaxation time. r²SCAN can close a real gap. HSE06 gives these bands a gap of 0.40 eV.", "The bands have next to no gap or overlap, against a gap or overlap of under 0.05 eV without spin–orbit coupling. A narrow gap or an overlap can change much with the method, and these results with it.", "The sums count the calculated bands' states within 1.2 eV of the band edges, with BoltzTraP2's limit on the Fermi function's argument (fd._FD_XMAX) set to 60. For the second set, our script finds the mean squared velocity at each energy in bins of 0.005 meV, on up to eight randomly shifted k-meshes.", "BoltzTraP2 interpolated the bands from 1,594 k-points that symmetry leaves distinct, and misses further points near the edges by about 1 meV. The crystal's lattice planes lie up to 13.4 Å apart, so each k-point near a band edge was put on a line of 16 across the zone, at right angles to those planes. As a check, the sums were repeated with lines of half as many, and with a Fourier series that is smoother from one line to the next, and on a coarser mesh of the interpolated bands, each time with other random shifts. That changes the given tables of Seebeck coefficients and conductivities by 5% or less, with a coefficient's size taken as at least 86 μV/K and at most 500.", "If the real crystal has a gap, even HSE06 may leave it too narrow or closed, since the structure was relaxed without one, which can move the bonds that set it.", "The values without an axis are for grains of all orientations side by side. It can conduct under 5% as well along c as it does at best, so the coefficient there is of little use, and a few carriers of the other sign can set it.", "The highest power factor is sought among the dopings of 10¹⁷ to 10²¹ per cm³ that give the coefficient the carriers' own sign, and leave the Fermi level within 0.5 eV of the gap. At 300, 600 and 900 K its coefficient is under 100 μV/K in size, so the carriers' own conduction of heat would leave a poor thermoelectric.", "The remaining notes are on the crystal's structure and ground state.", "The ground state's bands, in r²SCAN, touch or overlap only slightly, and that functional can close a real gap."]}, "run_times": {"this_property": ["r²SCAN+SOC single point with band energies, 3 runs (11 atoms, 484 k-points): from 7 s (bands at 40 k-points) to 11 s (bands at 156 k-points) on 16 vCPUs (AMD EPYC), summing to 29 s.", "r²SCAN+SOC single point with band energies, 6 runs (11 atoms, 484 k-points): from 51 s (bands at 216 k-points) to 87 s (bands at 217 k-points) on 4 vCPUs (Intel Xeon), summing to 7.8 min.", "BoltzTraP2, band interpolation and Boltzmann transport, 4 runs (11 atoms, 5 bands): from 11 s (814 irreducible k-points) to 60 s (1,594 irreducible k-points) on 4 vCPUs (AMD EPYC), summing to 2.6 min.", "Together these used 49 vCPU-minutes."]}}